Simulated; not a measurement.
{"formula": "GeAt2", "space_group": "P-3m1", "property": "refractive index and optical absorption", "method": {"name": "r²SCAN+rVV10 by independent particles, moved to HSE06's gap, without excitons, local fields, phonons or spin–orbit coupling", "program": "dft", "known_error": "In our tests on 54 crystals with direct gaps over 1.2 eV, it missed the refractive index measured below the gap by 3% on average, while Abbe numbers were about a quarter too high, and absorption near the edge was often only half the measured."}, "notes": ["Local fields would lower the index and the absorption most for light polarised perpendicular to its layers. In our tests on four layered semiconductors, that index less the one within the layers was 0.2 to 0.6 too high, so a large birefringence may be half the real one, and a small one many times too small or of the wrong sign. If p, d or f levels of At form a band edge, spin–orbit coupling mixes them, which can shrink the spread between polarisations.", "The onsets share the error of HSE06's gap. We have no test against measurement on compounds of Po or At, and in our tests on 56 of Tl, Pb or Bi, HSE06 without spin–orbit coupling missed the measured gap by 0.5 eV on average, and was usually too wide.", "The remaining notes are on the crystal's structure and ground state.", "Nearly all the compounds of At from which the hull is built are copies of like elements' compounds, so a missing competing phase is likelier than usual.", "Spin–orbit coupling, left out unless a result names it, is strong in At. In our r²SCAN tests it raised four astatides' formation energies by 0.2 eV per At atom, lowered KAtF₄'s by as much, and narrowed the astatides' gaps by up to 0.9 eV.", "The gap in r²SCAN+rVV10 is typically 20 to 30% too narrow, by our tests.", "With spin–orbit coupling a gap in r²SCAN+rVV10 is usually too narrow, so it needn't be nearer the real one than the gap without."], "caution": "Some of these results are doubtful; see the notes after them.", "structure": {"cell": {"a": 4.315, "c": 7.034}, "sites": [["Ge", "1a", 0, 0, 0], ["At", "2d", "1/3", "2/3", 0.2578]], "relaxed_in": "r²SCAN+rVV10", "starting_structure": "a guess, made by putting other elements into another crystal's structure, with its cell estimated from like compounds, by learned potentials and a fit to DFT's volumes"}, "values": {"refractive_index_at_long_wavelengths": 3.15, "electronic_permittivity": 9.92, "refractive_index_at_589_nm": 3.88, "refractive_index_at_589_nm_by_polarisation": {"across c": 3.99, "along c": 3.65}, "birefringence_at_long_wavelengths": 0.139, "birefringence_at_589_nm": 0.342, "abbe_number": null, "onset_of_direct_absorption_at_1_per_μm_eV": 2.05, "onset_above_band_gap_eV": 0.29, "onset_of_direct_absorption_at_10_per_μm_eV": 2.5, "direct_absorption_at_589_nm_per_μm": 1.3, "efficiency_of_an_ideal_solar_cell_0.5_μm_thick_by_direct_absorption_percent": 20.6}, "ground_state": {"method": "r²SCAN+rVV10", "program": "dft", "energy_above_hull_meV_per_atom": 0, "magnetic_order": "none"}, "notes_on_the_results": {"notes": ["Every transition is moved up by 0.31 eV, which makes the least direct gap 1.78 eV, as in HSE06. That is also its band gap, to within 0.02 eV.", "The transition across r²SCAN+rVV10's least direct gap, at A, is allowed: its Kane energy 2|p|²/m is 1.17 eV, as a mean over polarisations (0.00 across c and 3.5 along c).", "Some polarisation reaches 1 per μm at 1.84 eV, and at 2.16 eV all of them do, a spread of 0.31 eV. By axis, it is first reached at 2.16 eV across c and 1.84 eV along c.", "Up to 9 eV, the mean ε₂, smoothed by 0.1 eV, has peaks of 23 at 3.8 eV and 5.5 at 8.4 eV.", "Light of 589 nm lies above the direct gap, so the index there is the real part of a complex one, which we haven't tested and which can change fast with the wavelength. The mean index rises by 0.6098 from 656 to 486 nm, for an Abbe number of 4.7, which doesn't count, since the crystal absorbs at or near those wavelengths.", "Sunlight (AM1.5G) offers 20.6 mA/cm² above the band gap of 1.77 eV, of which a film 500 nm thick on a mirror, with no reflection at its front, absorbs 15.4. With only the radiative loss of a perfect absorber with that gap, a film's efficiency would be 20.6%.", "Spin–orbit coupling, which is left out, narrows the least direct gap by 0.69 eV, and may move the onsets by as much. The absorption at 589 nm could then be much stronger. A solar cell's efficiency could be far from this one."]}, "run_times": {"this_property": ["HSE06 single point with band energies (3 atoms, 196 k-points, bands at 4 k-points): 27 s on 16 vCPUs (AMD EPYC).", "r²SCAN+rVV10 single point with independent-particle optics, 2 runs (3 atoms, 196 k-points): 13 s (1 k-point for the optics, 6 empty bands) and 4.8 min (20 empty bands, k·p interpolation between the k-points) on 4 vCPUs (Intel Xeon).", "Together these used 27 vCPU-minutes."]}}